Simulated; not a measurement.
{"series": "recombinative desorption, as the cover of the other sites changes (reaction: H* + H* → H₂(g); crystal: Si; face: (001)-2×1; a guest atom: with one Sb atom just under the site; at the two atoms of one dimer (Si–H and Si–H))", "what_changes": "the cover of the other sites", "about": "These values are gathered from the members' own records, and the series may have further members that aren't given here. A pair of members is compared in the methods that have both. The methods disagree on it if two put it in opposite orders, each by more than any stated margin, and it's otherwise too close to tell if one is within that margin. Signs are counted likewise. A percentage is null where the mean size is within the margin. Agreement between methods doesn't show that they're right.", "quantities": [{"quantity": "the barrier from the lowest earlier minimum on the surface to the saddle, in eV", "methods_and_checks": ["Plane-wave PAW DFT on slabs in the DFT code, with no zero-point terms. A learned potential proposed the structures, r²SCAN+rVV10 converged them, and any other method is a single point on those. This sort of step missed our check against measurements. Against 6 measured barriers to the desorption of H₂ from Si, Ge and diamond, and of HCl and HBr from Ge, with zero-point terms added and the lowest of our mechanisms for each, r²SCAN+rVV10 was off by 0.33 eV on average (15% of their mean size), and too high in 4. On the same structures the error was 0.34 eV (15%) in HSE06-D3(BJ), 0.43 eV (19%) in rev-vdW-DF2, 0.49 eV (21%) in RPBE. Of 8 differences over 0.3 eV between those cases, r²SCAN+rVV10 had the right sign in 8, and was off by 0.63 eV (39%) on average. Most of the references rest on desorption peaks with an assumed prefactor, and are uncertain by about 15%. The largest misses, on diamond, are each for one mechanism. RPBE has no dispersion term, so can put a state that dispersion binds, as it does a large adsorbed molecule, far too high. The methods' agreement is therefore also counted without it."], "members": [{"member": "H", "note": "Its own record lists a doubt.", "r²SCAN+rVV10": 2.25, "HSE06-D3(BJ)": 2.21, "rev-vdW-DF2": 2.09, "RPBE": 2.1}, {"member": "none", "note": "Its own record lists a doubt.", "r²SCAN+rVV10": 2.6, "HSE06-D3(BJ)": 2.57, "rev-vdW-DF2": 2.44, "RPBE": 2.45}], "agreement": {"margin": 0.03, "all methods but RPBE": {"on_each_member's_sign": {"agree": 2, "disagree": 0}, "on_each_pair's_order": {"agree": 1, "disagree": 0}}, "all methods": {"on_each_member's_sign": {"agree": 2, "disagree": 0}, "on_each_pair's_order": {"agree": 1, "disagree": 0}}, "HSE06-D3(BJ) against r²SCAN+rVV10": {"on_each_member's_sign": {"agree": 2, "disagree": 0}, "on_each_pair's_order": {"agree": 1, "disagree": 0}, "mean_difference": -0.035, "mean_absolute_difference_as_percent_of_the_mean_size": 1.4, "mean_absolute_difference_in_changes_between_members_as_percent_of_their_mean_size": 2.9}, "rev-vdW-DF2 against r²SCAN+rVV10": {"on_each_member's_sign": {"agree": 2, "disagree": 0}, "on_each_pair's_order": {"agree": 1, "disagree": 0}, "mean_difference": -0.16, "mean_absolute_difference_as_percent_of_the_mean_size": 6.6, "mean_absolute_difference_in_changes_between_members_as_percent_of_their_mean_size": 0.0}, "RPBE against r²SCAN+rVV10": {"on_each_member's_sign": {"agree": 2, "disagree": 0}, "on_each_pair's_order": {"agree": 1, "disagree": 0}, "mean_difference": -0.15, "mean_absolute_difference_as_percent_of_the_mean_size": 6.2, "mean_absolute_difference_in_changes_between_members_as_percent_of_their_mean_size": 0.0}}}, {"quantity": "the largest rise on the whole way from the reactants to the products, any desorption included, in eV", "methods_and_checks": ["Plane-wave PAW DFT on slabs in the DFT code, with no zero-point terms. A learned potential proposed the structures, r²SCAN+rVV10 converged them, and any other method is a single point on those. This sort of step missed our check against measurements. Against 6 measured barriers to the desorption of H₂ from Si, Ge and diamond, and of HCl and HBr from Ge, with zero-point terms added and the lowest of our mechanisms for each, r²SCAN+rVV10 was off by 0.33 eV on average (15% of their mean size), and too high in 4. On the same structures the error was 0.34 eV (15%) in HSE06-D3(BJ), 0.43 eV (19%) in rev-vdW-DF2, 0.49 eV (21%) in RPBE. Of 8 differences over 0.3 eV between those cases, r²SCAN+rVV10 had the right sign in 8, and was off by 0.63 eV (39%) on average. Most of the references rest on desorption peaks with an assumed prefactor, and are uncertain by about 15%. The largest misses, on diamond, are each for one mechanism. RPBE has no dispersion term, so can put a state that dispersion binds, as it does a large adsorbed molecule, far too high. The methods' agreement is therefore also counted without it."], "members": [{"member": "H", "note": "Its own record lists a doubt.", "r²SCAN+rVV10": 2.25, "HSE06-D3(BJ)": 2.21, "rev-vdW-DF2": 2.09, "RPBE": 2.1}, {"member": "none", "note": "Its own record lists a doubt.", "r²SCAN+rVV10": 2.6, "HSE06-D3(BJ)": 2.57, "rev-vdW-DF2": 2.44, "RPBE": 2.45}], "agreement": {"margin": 0.03, "all methods but RPBE": {"on_each_member's_sign": {"agree": 2, "disagree": 0}, "on_each_pair's_order": {"agree": 1, "disagree": 0}}, "all methods": {"on_each_member's_sign": {"agree": 2, "disagree": 0}, "on_each_pair's_order": {"agree": 1, "disagree": 0}}, "HSE06-D3(BJ) against r²SCAN+rVV10": {"on_each_member's_sign": {"agree": 2, "disagree": 0}, "on_each_pair's_order": {"agree": 1, "disagree": 0}, "mean_difference": -0.035, "mean_absolute_difference_as_percent_of_the_mean_size": 1.4, "mean_absolute_difference_in_changes_between_members_as_percent_of_their_mean_size": 2.9}, "rev-vdW-DF2 against r²SCAN+rVV10": {"on_each_member's_sign": {"agree": 2, "disagree": 0}, "on_each_pair's_order": {"agree": 1, "disagree": 0}, "mean_difference": -0.16, "mean_absolute_difference_as_percent_of_the_mean_size": 6.6, "mean_absolute_difference_in_changes_between_members_as_percent_of_their_mean_size": 0.0}, "RPBE against r²SCAN+rVV10": {"on_each_member's_sign": {"agree": 2, "disagree": 0}, "on_each_pair's_order": {"agree": 1, "disagree": 0}, "mean_difference": -0.15, "mean_absolute_difference_as_percent_of_the_mean_size": 6.2, "mean_absolute_difference_in_changes_between_members_as_percent_of_their_mean_size": 0.0}}}, {"quantity": "the reaction energy, in eV", "methods_and_checks": ["Plane-wave PAW DFT on slabs in the DFT code, with no zero-point terms. A learned potential proposed the structures, r²SCAN+rVV10 converged them, and any other method is a single point on those. This sort of step missed our check against measurements. Against 6 measured barriers to the desorption of H₂ from Si, Ge and diamond, and of HCl and HBr from Ge, with zero-point terms added and the lowest of our mechanisms for each, r²SCAN+rVV10 was off by 0.33 eV on average (15% of their mean size), and too high in 4. On the same structures the error was 0.34 eV (15%) in HSE06-D3(BJ), 0.43 eV (19%) in rev-vdW-DF2, 0.49 eV (21%) in RPBE. Of 8 differences over 0.3 eV between those cases, r²SCAN+rVV10 had the right sign in 8, and was off by 0.63 eV (39%) on average. Most of the references rest on desorption peaks with an assumed prefactor, and are uncertain by about 15%. The largest misses, on diamond, are each for one mechanism. RPBE has no dispersion term, so can put a state that dispersion binds, as it does a large adsorbed molecule, far too high. The methods' agreement is therefore also counted without it."], "members": [{"member": "H", "note": "Its own record lists a doubt.", "r²SCAN+rVV10": 1.23, "HSE06-D3(BJ)": 1.11, "rev-vdW-DF2": 1.1, "RPBE": 0.94}, {"member": "none", "note": "Its own record lists a doubt.", "r²SCAN+rVV10": 2.13, "HSE06-D3(BJ)": 2.12, "rev-vdW-DF2": 1.85, "RPBE": 1.72}], "agreement": {"margin": 0.03, "all methods but RPBE": {"on_each_member's_sign": {"agree": 2, "disagree": 0}, "on_each_pair's_order": {"agree": 1, "disagree": 0}}, "all methods": {"on_each_member's_sign": {"agree": 2, "disagree": 0}, "on_each_pair's_order": {"agree": 1, "disagree": 0}}, "HSE06-D3(BJ) against r²SCAN+rVV10": {"on_each_member's_sign": {"agree": 2, "disagree": 0}, "on_each_pair's_order": {"agree": 1, "disagree": 0}, "mean_difference": -0.065, "mean_absolute_difference_as_percent_of_the_mean_size": 3.9, "mean_absolute_difference_in_changes_between_members_as_percent_of_their_mean_size": 12.2}, "rev-vdW-DF2 against r²SCAN+rVV10": {"on_each_member's_sign": {"agree": 2, "disagree": 0}, "on_each_pair's_order": {"agree": 1, "disagree": 0}, "mean_difference": -0.205, "mean_absolute_difference_as_percent_of_the_mean_size": 12.2, "mean_absolute_difference_in_changes_between_members_as_percent_of_their_mean_size": 16.7}, "RPBE against r²SCAN+rVV10": {"on_each_member's_sign": {"agree": 2, "disagree": 0}, "on_each_pair's_order": {"agree": 1, "disagree": 0}, "mean_difference": -0.35, "mean_absolute_difference_as_percent_of_the_mean_size": 20.8, "mean_absolute_difference_in_changes_between_members_as_percent_of_their_mean_size": 13.3}}}]}